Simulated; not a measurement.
{"formula": "Rb3U2PuO9", "space_group": "P3m1", "property": "magnetic ground state among collinear orders", "method": {"name": "r²SCAN+U (U = 1 eV on uranium and 1 eV on Pu)", "program": "dft", "known_error": "Our tests don't give its error for the magnetic order of a compound of Np or Pu, and it can choose the wrong order, or give one to a crystal that really has none."}, "notes": ["The moments are spins alone, and a site's is that within a sphere whose radius is about 0.4 of its atom's shortest bond.", "A label such as U1 counts that element's sites, in the structure's order.", "The values with spin–orbit coupling rest on a further run, with no atom moved and the spins started along c. All the others leave it out. A small change in an actinide's spin doesn't show that the coupling matters little.", "The moments on uranium and plutonium are the spins alone, without the orbital moment, which opposes the spin and is usually as large or larger. The real moments on uranium and plutonium, and their order, may be quite different, or they may vanish.", "In our tests on UO₂, CeO₂ and CeF₃, the gap in r²SCAN+U was about 1 to 3 eV too narrow (against the measured gaps in Chen and Kaltsoyannis, J. Phys. Chem. C 126, 11426, 2022; Lukens et al., Chemical Science, 2023; and Itoh et al., Journal of Luminescence, 2009).", "With spin–orbit coupling a gap in r²SCAN+U is usually too narrow, so it needn't be nearer the real one than the gap without.", "With a U, an order of the f orbitals can distort a crystal far more than it really does."], "caution": "Some of these results are doubtful; see the notes after them.", "structure": {"cell": {"a": 6.129, "c": 7.546}, "sites": [["Rb", "1a", 0, 0, 0], ["Rb", "1b", "1/3", "2/3", 0.3306], ["Rb", "1c", "2/3", "1/3", 0.6646], ["U", "1a", 0, 0, 0.4976], ["U", "1b", "1/3", "2/3", 0.8309], ["Pu", "1c", "2/3", "1/3", 0.1673], ["O", "3d", 0.1703, 0.8297, 0.6689], ["O", "3d", 0.4937, 0.5063, 0.9877], ["O", "3d", 0.8361, 0.1639, 0.3377]], "relaxed_in": "r²SCAN+U (U = 1 eV on uranium and 1 eV on Pu)", "starting_structure": "a calculated one from the Alexandria database"}, "values": {"magnetic_order": "antiferromagnetic", "kind_of_order_is_decided_in_this_method": false, "net_moment_μB_per_formula_unit": 0.0, "site_moments_μB": {"U1": [0.89, -0.89], "Pu": [3.55, -3.55]}, "with_spin_orbit": {"sizes_of_spin_moments_μB": {"U": {"from": 0.01, "to": 0.83}, "Pu": 3.37}}, "without_it_on_the_same_k_points": {"sizes_of_spin_moments_μB": {"U": {"from": 0.0, "to": 0.89}, "Pu": 3.55}}, "list_of_orders": [{"order": "the ground state's order (spins opposed in all of the Pu–U1 pairs at 4.33 Å and none at 6.17 Å)", "energy_meV_per_magnetic_atom": -1.4}, {"order": "spins opposed in all of the Pu–U1 pairs at 4.33 Å and all at 6.17 Å", "energy_meV_per_magnetic_atom": -1.2}, {"order": "spins opposed in 2/3 of the Pu–U1 pairs at 4.33 Å and 1/3 at 6.17 Å", "energy_meV_per_magnetic_atom": -1.0}, {"order": "spins opposed in 2/3 of the Pu–U1 pairs at 4.33 Å and 2/3 at 6.17 Å", "energy_meV_per_magnetic_atom": -0.9}, {"order": "parallel spins", "energy_meV_per_magnetic_atom": 0}]}, "ground_state": {"method": "r²SCAN+U", "program": "dft", "energy_above_hull_meV_per_atom": 43}, "notes_on_the_results": {"notes": ["By their coarse meshes of k-points, the list's energies can be several meV off.", "The crystal's structure is within 0.1 Å of space group P-3m1.", "The crystal's relaxation began in space group P-3m1 with 15 atoms in the primitive cell, and didn't keep that symmetry.", "The magnetic order is undecided, since the lowest states are too close to rank with confidence. One of them has a net moment of 3.0 μB per formula unit, and the values are for another. Spins are opposed in all of the Pu–U1 pairs at 4.33 Å and in none of the Pu–Pu pairs at 6.13 Å. The spins form (001) layers 2.5 to 5.1 Å apart, two up and two down. The pairs that O bridges at over 140° are Pu–O–U at 4.33 Å (179°), all opposed.", "This is the lowest state found from eight collinear starts. The list's distances and energies, per magnetic atom, are from rougher runs with fewer k-points, on the structure relaxed from parallel spins. With the full k-points, and relaxed only where that promised a gain, this state lies 1.4 meV per magnetic atom below parallel spins. Relaxing this order promised next to no gain, so its structure is the one to which the parallel start relaxed. The list leaves out further states, from −0.6 up. The atoms that count as magnetic here are half of the U and all of the Pu.", "The electrons with a U may settle in several states, and this is the lowest that a search found in this cell. The orbitals with a U have less symmetry than the starting structure, and the atoms were free to follow. A run that starts from free atoms' orbitals, with high parallel spins, ends instead in a metal. That lies 20 meV per atom above the lowest state that a search of the orbitals finds, with both on a starting guess that a learned potential had relaxed and DFT hadn't."]}}